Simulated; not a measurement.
{"formula": "Ca6As3P", "space_group": "P2_1/c", "property": "band gap under pressure", "method": {"name": "r²SCAN+rVV10, from cells of slightly less and more volume with the shape and atoms relaxed, at 0 K", "program": "dft", "known_error": "In our tests of r²SCAN on nine mostly stiff crystals without moments, the gap's dE/d ln V was on average 1.0 eV from the measured one and its dE/dP 7 meV per GPa, though a soft crystal's error per GPa can be many times that."}, "notes": ["The remaining notes are on the crystal's structure and ground state.", "The gap in r²SCAN+rVV10 is typically 20 to 30% too narrow, by our tests."], "values": {"gap_slope_with_pressure_meV_per_GPa": 39.7, "gap_slope_with_log_volume_eV": -1.63, "least_direct_gap_slope_with_log_volume_eV": -1.63, "hydrostatic_bulk_modulus_GPa": 41.1}, "structure": {"cell": {"a": 7.226, "b": 7.651, "c": 12.611, "beta": 124.7}, "sites": [["Ca", "4e", 0.1183, 0.186, 0.4295], ["Ca", "4e", 0.2369, 0.6935, 0.4225], ["Ca", "4e", 0.4001, 0.078, 0.2528], ["As", "2a", 0, 0, 0], ["As", "4e", 0.2233, 0.0725, 0.7474], ["P", "2d", 0.5, 0, 0.5]], "relaxed_in": "r²SCAN+rVV10", "starting_structure": "a calculated one from the Alexandria database"}, "ground_state": {"method": "r²SCAN+rVV10", "program": "dft", "energy_above_hull_meV_per_atom": 55, "band_gap_eV": 1.53, "magnetic_order": "none"}, "notes_on_the_results": {"notes": ["With 2% less and more volume (steps of 0.02 in ln V), and the shape and atoms relaxed, the pressure changes by +0.85 and −0.79 GPa, which is a bulk modulus of 41.1 GPa. Each 1% of volume changes a by 0.30%, b by 0.16% and c by 0.40%, and the angles too.", "The r²SCAN+rVV10 gap changes by +32 meV when squeezed and by −34 meV when stretched, so dE/d ln V is −1.63 eV and dE/dP is 39.7 meV per GPa.", "The gap stays direct, so the least direct gap has nearly the same slope."]}, "run_times": {"this_property": ["r²SCAN+rVV10 relaxation in a fixed cell, 9 runs (20 atoms, 72 k-points): from 12 s (1 step) to 39 s (4 steps) on 16 vCPUs, summing to 3.6 min.", "r²SCAN+rVV10 single point with band energies, 3 runs (20 atoms, 24 k-points, bands at 38 k-points): 10 to 13 s each on 16 vCPUs (AMD EPYC), summing to 35 s.", "Together these used 68 vCPU-minutes."]}}